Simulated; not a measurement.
{"formula": "Al3BN4", "space_group": "Cm", "property": "surface energy and band edges", "of": {"face": "(0 1 0)", "termination": "Al3BN4, with Al3BN4 at 1.50 Å beneath it as cut"}, "method": {"name": "r²SCAN on a slab, with HSE06 for the band edges that are marked so", "program": "dft", "known_error": "In our tests on ten faces, ionisation energies were on average 0.4 eV off in HSE06 and 0.8 in r²SCAN, and up to 1.1 and 1.7 too low (MgO), and seven faces' affinities 0.3 and 0.4 eV off on average, and up to 0.9 and 1.2; the surface energy is untested."}, "notes": ["The band edges are the crystal's own, and leave out the face's states in the gap.", "The cut breaks 12.1 Al–N (1.81 to 1.88 Å) and 4.0 B–N (1.79 Å) bonds per nm², for the two new faces together.", "The slab is bare and stoichiometric. A learned potential (PET-OMat) chose its cut and starting positions, from which r²SCAN relaxed it, with its middle held. A reconstruction may have been missed.", "The remaining notes are on the crystal's structure and ground state.", "The gap in r²SCAN is typically 20 to 30% too narrow, by our tests."], "caution": "Some of these results are doubtful; see the notes after them.", "structure": {"cell": {"a": 10.835, "b": 2.993, "c": 5.17, "beta": 117.64}, "sites": [["Al", "2a", 0, 0, 0], ["Al", "2a", 0.2391, 0, 0.5791], ["Al", "2a", 0.4838, 0, 0.4781], ["B", "2a", 0.7332, 0, 0.0493], ["N", "2a", 0.0495, 0, 0.3857], ["N", "2a", 0.2869, 0, 0.2625], ["N", "2a", 0.5668, 0, 0.8904], ["N", "2a", 0.7998, 0, 0.8281]], "relaxed_in": "r²SCAN", "starting_structure": "an ordered model of a disordered alloy, made by putting other elements into a structure from the Materials Project or the Crystallography Open Database and relaxing it with the learned potential PET-OMat", "slab": {"atoms": 88, "thickness_A": 16.5, "surface_cell": {"a": 5.17, "b": 9.6, "gamma": 89.1}}}, "values": {"surface_energy_J_per_m2": 1.87, "ionisation_energy_eV": 5.68, "electron_affinity_eV": 1.17, "ionisation_energy_hse06_eV": 6.15, "electron_affinity_hse06_eV": 0.86, "gap_at_face_eV": 3.32, "filled_surface_states_above_valence_top_eV": 0.14, "empty_surface_states_below_conduction_bottom_eV": 1.05, "tensile_surface_stress_averaged_over_directions_N_per_m": -0.6, "outer_atoms_move_out_from_slab_middle_A": {"N": {"least": -0.34, "greatest": 0.2}, "B": -0.46, "Al": {"least": -0.19, "greatest": -0.06}}}, "ground_state": {"method": "r²SCAN", "program": "dft", "energy_above_hull_meV_per_atom": 259, "magnetic_order": "none"}, "notes_on_the_results": {"notes": ["Relaxed in a learned potential, the crystal itself gains a little by distorting, which may have lowered this surface energy by up to 0.13 J/m²."]}, "run_times": {"this_property": ["The learned potential PET-OMat, first guess at the structure, which DFT may not use (8 atoms): 8 s on 4 vCPUs (Intel Xeon).", "The learned potential PET-OMat, screening and relaxations of candidate slabs, 5 runs (at most 128 atoms): from 39 s (1 face) to 5.7 min (14 faces) on 16 vCPUs (Intel Xeon), summing to 11 min.", "r²SCAN relaxation in a fixed cell, 2 runs (8 k-points, cell with vacuum): 16 s (56 atoms, 5 steps) and 34 s (88 atoms, 6 steps) on 16 vCPUs (AMD EPYC).", "r²SCAN single point, 10 runs: from 11 s (48 atoms, 16 k-points, cell with vacuum) to 3.0 min (80 atoms, 100 k-points, cell with vacuum) on 16 vCPUs (AMD EPYC), summing to 8.4 min.", "r²SCAN single point, 6 runs: from 6 s (8 atoms, 160 k-points) to 38 s (56 atoms, 6 k-points, cell with vacuum) on 4 vCPUs (AMD EPYC), summing to 80 s.", "r²SCAN single point with band energies (88 atoms, 12 k-points, bands at 22 k-points, cell with vacuum): 55 s on 16 vCPUs (AMD EPYC).", "r²SCAN single point with band energies, 2 runs (8 atoms, bands at 1 k-point): 4 s (80 k-points) and 4 s (108 k-points) on 4 vCPUs (AMD EPYC).", "HSE06 single point with band energies (8 atoms, 80 k-points, bands at 1 k-point): 7 s on 16 vCPUs (AMD EPYC).", "HSE06 single point (56 atoms, 6 k-points, cell with vacuum): 5.0 min on 16 vCPUs (AMD EPYC).", "Together these used 7.1 vCPU-hours.", "These runs were for 5 cuts of its faces together."]}}